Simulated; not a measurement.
{"material": "amorphous Sb₅₀P₁₁Se₃₉", "family": "selector and phase-change alloys", "design": {"base": "Sb", "second": "Se", "second_percent": 39, "third": "P", "third_percent": 11, "fourth": null, "fourth_percent": 0}, "nominal_atomic_percent": {"P": 11.0, "Sb": 50.0, "Se": 39.0}, "method": "One cell of this glass, which learned potentials quenched from the melt and DFT then relaxed. One cell's values scatter about the glass's. The melts were cooled under a load, which was chosen to bring six trial glasses near their measured densities. So fast a quench leaves more disorder than a real glass has, and the composition may really crystallise or unmix. VASP then calculated the cells in r²SCAN+rVV10 at one k-point, without spin. A cell counts as relaxed if no force is over 0.15 eV/Å. A learned potential proposes how the ions follow a strain or a field, and directions in which it slides are pinned. That can leave one cell's modulus a fifth too high. The moduli are Voigt's averages, an upper bound. Neighbours are counted within 0.4 Å of the sum of their covalent radii but not across four-membered rings, and their means are over the atoms. The mean bond length averages each kind of bond's median. The formation energy is from the elements' crystals and molecules, whose runs had their own cutoff and k-meshes, with no correction. The electrons' responses are plain r²SCAN's. The spectrum is of independent electrons on a finer mesh, with the empty bands raised by HSE06's shift. Tauc's line is fitted where α is 100,000 to 400,000 per cm. The index is at 1550 nm, from that spectrum alone. The index leaves out the defects' absorption, below the Tauc gap or under 0.25 eV in r²SCAN. A nearly gapless cell's index can be a fifth from the others'.", "check_against_measurements": {"summary": "Against measurements on chalcogenide films and glasses, this method's mean error, and its root-mean-square error in a change, were: density 3% low and 4% (32 cases, and 1 with no value); Young's modulus 14% low and 20% (32 cases); index 7% high and 11% (18 cases); dielectric constant κ 4% high and 24% (8 cases, and 2 with no value); Tauc gap 22% low and 29% (27 cases). Over amorphous materials of all sorts, they were 1% high and 2% for 50 bond lengths, and 1% high and 13% for 53 coordination numbers. Between like materials the Tauc gap did no better than predicting no change. There were too few cases to judge dielectric constant κ. No formation energy or thermal conductivity was compared.", "properties": {"density": {"bar": "met", "least_change_taken_as_resolved": "10%"}, "Young's modulus": {"bar": "missed, with an error in a change of 20%, against a bar of 13% and 44% for predicting no change", "least_change_taken_as_resolved": "22%"}, "refractive index": {"bar": "missed, with an error in a change of 11%, against a bar of 3.5% and 22% for predicting no change", "least_change_taken_as_resolved": "13%"}, "mean bond length": {"bar": "missed, with an error in a change of 2.7% among films, against a bar of 2% and 22% for predicting no change", "least_change_taken_as_resolved": "4%"}, "mean coordination number": {"bar": "missed, with an error in a change of 13% (15% among films), against a bar of 10% and 69% for predicting no change", "least_change_taken_as_resolved": "17%"}}, "failed": {"Tauc gap, between like materials": "an error in a change of 29%, against a bar of 9% and 24% for predicting no change"}}, "atoms_in_the_cell": {"P": 11, "Sb": 49, "Se": 38}, "density_g_per_cm3": 5.374, "youngs_modulus_gpa": 29.019, "mean_coordination": 2.776, "mean_bond_length_angstrom": 2.676, "formation_energy_ev_per_atom": -0.042, "refractive_index": 4.723, "tauc_gap_ev": 0.553, "bulk_modulus_gpa": 21.751, "shear_modulus_gpa": 11.357, "hse06_gap_between_levels_at_gamma_ev": 0.646, "failures": ["It gave no response to a field. The electrons didn't reach self-consistency."], "structure_from_the_learned_potential": {"cubic_cell_side_angstrom": 14.128, "positions_angstrom": {"P": [[7.822, 6.156, 12.579], [12.585, 9.234, 10.596], [0.053, 8.389, 11.847], [6.184, 4.786, 13.147], [12.631, 5.308, 11.8], [11.254, 6.175, 10.278], [6.839, 4.03, 0.997], [12.943, 7.437, 9.242], [10.861, 8.062, 11.399], [12.871, 3.294, 10.938], [0.152, 6.433, 10.754]], "Sb": [[10.759, 12.606, 2.298], [2.4, 5.761, 4.587], [0.539, 13.23, 10.346], [11.067, 4.554, 6.29], [1.079, 3.425, 9.849], [9.213, 8.773, 9.559], [10.076, 0.614, 11.959], [1.978, 9.692, 10.738], [7.26, 12.694, 4.287], [3.141, 0.512, 7.873], [1.961, 1.574, 3.419], [10.613, 1.775, 4.204], [7.156, 0.342, 9.233], [6.692, 2.689, 11.636], [13.804, 9.509, 0.256], [2.308, 3.616, 1.366], [4.747, 4.465, 2.709], [3.047, 3.528, 6.319], [6.824, 8.234, 11.174], [3.685, 1.478, 14.112], [9.131, 12.692, 8.044], [2.34, 7.18, 14.081], [8.232, 2.009, 7.149], [10.326, 8.466, 14.024], [7.149, 12.073, 11.659], [1.917, 1.356, 11.783], [0.745, 7.075, 6.742], [4.456, 5.738, 10.918], [4.602, 1.991, 4.358], [2.507, 10.328, 4.126], [13.66, 2.156, 13.112], [5.05, 8.946, 3.441], [8.856, 4.566, 10.79], [8.365, 7.447, 5.852], [9.011, 5.551, 0.918], [6.416, 4.242, 7.215], [13.807, 13.555, 5.607], [12.606, 4.055, 1.799], [12.5, 12.929, 8.12], [5.081, 11.381, 0.926], [7.276, 10.44, 7.615], [13.51, 10.625, 5.259], [8.418, 10.904, 2.354], [4.467, 8.258, 7.556], [0.237, 2.671, 5.804], [9.597, 8.47, 3.393], [1.576, 13.968, 1.097], [7.531, 1.495, 0.553], [13.137, 7.806, 4.528]], "Se": [[5.667, 10.751, 9.603], [5.464, 13.439, 2.517], [11.815, 10.535, 7.215], [1.027, 11.52, 12.316], [2.554, 5.013, 12.56], [12.437, 1.517, 2.366], [1.181, 8.317, 3.022], [8.088, 4.889, 5.234], [9.652, 2.674, 13.588], [2.993, 6.54, 8.876], [7.501, 9.867, 13.074], [2.298, 9.472, 6.762], [13.827, 4.867, 3.975], [4.757, 3.266, 9.988], [2.481, 11.505, 1.385], [5.641, 10.866, 5.569], [2.882, 12.582, 9.426], [5.673, 14.044, 7.149], [7.537, 5.902, 8.935], [3.67, 8.768, 12.473], [12.434, 14.002, 12.727], [7.597, 7.322, 2.156], [10.4, 4.652, 3.063], [2.357, 13.339, 5.771], [9.717, 11.333, 10.224], [10.786, 7.105, 6.812], [12.488, 7.329, 0.829], [4.811, 12.649, 12.834], [4.576, 7.235, 1.211], [0.279, 1.377, 8.387], [8.297, 1.249, 3.077], [12.683, 10.894, 2.732], [4.869, 6.955, 5.259], [11.61, 10.674, 13.489], [8.903, 13.152, 13.606], [10.287, 3.092, 8.335], [10.753, 13.329, 4.843], [13.453, 4.752, 7.553]]}}, "structure_relaxed_by_dft": {"cubic_cell_side_angstrom": 14.221, "positions_angstrom": {"P": [[7.872, 6.075, 12.725], [13.019, 9.25, 10.493], [0.316, 8.248, 11.78], [6.135, 4.776, 13.348], [12.922, 5.379, 11.807], [11.442, 6.301, 10.393], [6.793, 4.115, 1.119], [13.048, 7.393, 9.154], [11.239, 8.253, 11.423], [12.98, 3.326, 10.961], [0.276, 6.399, 10.563]], "Sb": [[10.922, 12.451, 1.732], [2.293, 5.84, 4.453], [0.549, 13.267, 10.331], [11.068, 4.648, 6.324], [1.134, 3.308, 9.938], [9.426, 8.931, 9.729], [10.049, 0.518, 11.996], [2.204, 9.726, 10.824], [7.44, 12.774, 4.229], [3.078, 0.524, 7.747], [1.81, 1.426, 3.529], [10.642, 1.754, 4.172], [7.046, 0.373, 9.246], [6.656, 2.743, 11.788], [13.646, 9.933, 0.618], [2.049, 3.478, 1.332], [4.544, 4.303, 2.551], [2.989, 3.669, 6.276], [6.972, 8.204, 11.289], [3.627, 1.474, 0.026], [9.047, 12.784, 8.09], [2.335, 7.353, 0.007], [8.36, 1.938, 7.228], [10.304, 8.247, 13.981], [7.068, 12.107, 11.683], [1.867, 1.258, 11.902], [0.895, 7.215, 6.732], [4.496, 5.801, 11.057], [4.477, 1.952, 4.36], [2.799, 10.444, 4.128], [13.646, 2.149, 13.156], [5.245, 8.83, 3.428], [8.894, 4.485, 10.886], [8.25, 7.383, 5.903], [9.429, 5.445, 0.612], [6.519, 4.159, 7.303], [13.368, 13.466, 5.618], [12.745, 4.142, 1.864], [12.318, 13.161, 8.352], [5.107, 11.416, 0.868], [7.386, 10.388, 7.603], [13.998, 10.83, 6.612], [8.565, 10.799, 2.399], [4.78, 8.103, 7.584], [0.101, 2.868, 5.902], [9.77, 8.396, 3.611], [1.587, 13.994, 1.17], [7.424, 1.632, 0.624], [13.376, 8.603, 4.822]], "Se": [[5.667, 10.55, 9.509], [5.513, 13.401, 2.562], [11.604, 10.672, 7.647], [0.911, 11.472, 12.238], [2.446, 5.227, 12.636], [12.55, 1.575, 2.407], [1.168, 8.652, 3.126], [8.149, 4.807, 5.258], [9.654, 2.601, 13.628], [3.085, 6.652, 8.99], [7.491, 9.952, 13.152], [2.697, 9.442, 6.772], [13.847, 5.039, 4.077], [4.709, 3.331, 10.115], [2.515, 11.528, 1.397], [5.854, 10.925, 5.564], [2.92, 12.708, 9.381], [5.688, 0.059, 7.056], [7.586, 5.841, 9.003], [3.799, 8.88, 12.725], [12.443, 14.077, 12.741], [8.15, 7.455, 1.784], [10.5, 4.681, 3.073], [2.286, 13.471, 5.676], [9.68, 11.514, 10.367], [10.654, 7.158, 6.948], [12.376, 7.686, 1.221], [4.766, 12.751, 12.932], [4.626, 7.226, 1.289], [0.242, 1.385, 8.34], [8.242, 1.363, 3.158], [13.066, 11.349, 2.737], [4.929, 6.851, 5.175], [11.534, 10.928, 13.667], [8.703, 13.26, 13.612], [10.392, 3.088, 8.379], [10.784, 13.323, 4.603], [13.51, 4.889, 7.537]]}}, "run_times": ["melt and quench on a learned NEP in LAMMPS, and an anneal on PET-MAD-S 1.6, 6 runs (98 to 102 atoms): 882 to 1,330 s each on 4 vCPUs (AMD EPYC).", "r²SCAN+rVV10 relaxation in VASP, 6 runs (98 to 102 atoms): 762 to 1,242 s each on 16 vCPUs (AMD EPYC, Intel Xeon).", "r²SCAN response to a field in VASP, 2 runs (98 to 102 atoms): 1,586 to 2,875 s each on 16 vCPUs (AMD EPYC, Intel Xeon).", "r²SCAN+rVV10 force constants in VASP, 2 runs (98 to 102 atoms): 415 to 419 s each on 16 vCPUs (Intel Xeon).", "r²SCAN+rVV10 elastic constants in VASP, 6 runs (98 to 102 atoms): 989 to 2,227 s each on 16 vCPUs (AMD EPYC).", "HSE06 levels in VASP, 4 runs (98 to 102 atoms): 130 to 236 s each on 16 vCPUs (AMD EPYC, Intel Xeon).", "r²SCAN optical spectrum in VASP, 4 runs (98 to 102 atoms): 367 to 1,340 s each on 16 vCPUs (AMD EPYC, Intel Xeon).", "r²SCAN response to a field in VASP, with no result, 2 runs: 7,528 to 8,631 s each on 16 vCPUs (AMD EPYC)."]}